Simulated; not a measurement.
{"formula": "GeO2", "space_group": "P4_2/mnm", "property": "surface energy and band edges", "of": {"face": "(2 1 0)", "terminations": ["O, with O at 0.22 Å, Ge at 0.38 Å and O at 0.76 Å beneath it as cut", "O, with Ge at 1.15 Å beneath it as cut"]}, "method": {"name": "r²SCAN on a slab, with HSE06 for the band edges that are marked so", "program": "dft", "known_error": "In our tests on ten faces, ionisation energies were on average 0.4 eV off in HSE06 and 0.8 in r²SCAN, and up to 1.1 and 1.7 too low (MgO), and seven faces' affinities 0.3 and 0.4 eV off on average, and up to 0.9 and 1.2; the surface energy is untested."}, "notes": ["The band edges are the crystal's own, and leave out the face's states in the gap, which either side may hold.", "The cut isn't flat, but goes round some atoms.", "The cut breaks 14.1 Ge–O (1.91 Å) bonds per nm², for the two new faces together.", "The slab's two sides differ, so its energy and stress are their means, and any pair of numbers is in the order of the terminations.", "The slab is bare and stoichiometric. A learned potential (PET-OMat) chose its cut and starting positions, from which r²SCAN relaxed it, with its middle held. A reconstruction may have been missed.", "The remaining notes are on the crystal's structure and ground state.", "The gap in r²SCAN is typically 20 to 30% too narrow, by our tests."], "structure": {"cell": {"a": 4.411, "c": 2.87}, "sites": [["Ge", "2a", 0, 0, 0], ["O", "4f", 0.306, 0.306, 0]], "relaxed_in": "r²SCAN", "starting_structure": "a calculated one from the Materials Project", "slab": {"atoms": 54, "thickness_A": 17.8, "surface_cell": {"a": 2.87, "b": 9.86, "gamma": 90.0}}}, "values": {"mean_surface_energy_J_per_m2": 1.36, "ionisation_energy_eV": [8.75, 8.2], "electron_affinity_eV": [6.24, 5.68], "ionisation_energy_hse06_eV": [9.7, 9.12], "electron_affinity_hse06_eV": [5.97, 5.38], "filled_surface_states_above_valence_top_eV": 0.6, "empty_surface_states_below_conduction_bottom_eV": 0.11, "mean_tensile_surface_stress_averaged_over_directions_N_per_m": 2.4, "outer_atoms_move_out_from_slab_middle_A": [{"O": 0.18}, {"O": 0.02}]}, "ground_state": {"method": "r²SCAN", "program": "dft", "energy_above_hull_meV_per_atom": 0, "magnetic_order": "none"}, "notes_on_the_results": {"notes": ["The remaining notes are on the crystal's structure and ground state.", "The crystal's relaxation began in space group Pnnm with 6 atoms in the primitive cell, and ended within 0.03 Å of the higher symmetry of space group P4_2/mnm."]}, "run_times": {"this_property": ["The learned potential PET-OMat, first guess at the structure, which DFT may not use (6 atoms): 9 s on 4 vCPUs (Intel Xeon).", "The learned potential PET-OMat, screening and relaxations of candidate slabs, 3 runs (at most 128 atoms): from 33 s (1 face) to 5.3 min (12 faces) on 16 vCPUs, summing to 7.1 min.", "r²SCAN relaxation in a fixed cell, 6 runs (cell with vacuum): from 27 s (42 atoms, 18 k-points, 5 steps) to 3.6 min (54 atoms, 12 k-points, 7 steps) on 16 vCPUs, summing to 8.0 min.", "r²SCAN single point, 10 runs: from 2 s (6 atoms, 224 k-points) to 2.5 min (36 atoms, 35 k-points, cell with vacuum) on 4 vCPUs (Intel Xeon), summing to 8.4 min.", "r²SCAN single point, 3 runs (21 k-points, cell with vacuum): from 19 s (36 atoms) to 39 s (54 atoms) on 16 vCPUs (AMD EPYC), summing to 91 s.", "r²SCAN single point with band energies, 3 runs (cell with vacuum): from 57 s (42 atoms, 28 k-points, bands at 34 k-points) to 93 s (54 atoms, 21 k-points, bands at 27 k-points) on 16 vCPUs, summing to 3.6 min.", "r²SCAN single point with band energies, 2 runs (6 atoms, bands at 1 k-point): 3 s (200 k-points) and 3 s (175 k-points) on 4 vCPUs (Intel Xeon).", "HSE06 single point, 4 runs: from 8 s (6 atoms, 200 k-points) to 4.8 min (36 atoms, 10 k-points, cell with vacuum) on 16 vCPUs (AMD EPYC), summing to 6.6 min.", "Together these used 7.8 vCPU-hours.", "These runs were for 3 cuts of its faces together."]}}